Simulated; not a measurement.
{"formula": "PdPt4Au2", "space_group": "Cmmm", "property": "relaxed structure and formation energy", "method": {"name": "r²SCAN", "program": "dft", "known_error": "On alloys and other crystals with few anions or none in our tests, it missed measured formation enthalpies by 0.05 eV per atom and volumes by 1.5% on average. Its competing phases and elements may have used any of our builds. Put on one zero, their energies agreed within 0.13 meV per atom in nine of ten, but about one magnetic run in fifty ended in another state."}, "notes": ["A learned potential took the relaxation's first steps, and DFT finished it. No distortion of lower symmetry was looked for, except any that an order of spins or orbitals brings, so the crystal may be unstable against one.", "The values with spin–orbit coupling rest on a further run, with no atom moved. All the others leave it out.", "The hull is built from a list of measured and predicted phases of these elements, in the same method. Most of those were relaxed by a learned potential and then loosely by DFT, which in a few left the potential's cell as it was.", "In our tests the cohesive energies of 22 transition metals missed by 0.4 eV per atom on average, and a compound carries its elements' errors in proportion.", "The states at the Fermi level are averaged over about 0.1 eV.", "A label such as Pt1 counts that element's sites, in the structure's order.", "The formation energy is relative to fcc Pd (ferromagnetic in r²SCAN, unlike the real metal; the moments lower that metal by about 10 meV per Pd atom), fcc Pt and fcc Au.", "Our list of phases has no other structure of this formula, so none was compared."], "structure": {"cell": {"a": 2.794, "b": 28.907, "c": 2.781}, "sites": [["Pd", "2a", 0, 0, 0], ["Pt", "4i", 0, 0.1347, 0], ["Pt", "4j", 0, 0.4331, 0.5], ["Au", "4j", 0, 0.2922, 0.5]], "relaxed_in": "r²SCAN", "before_relaxation": {"source": "a calculated one from the Alexandria database", "space_group": "Cmmm", "cell": {"a": 2.814, "b": 29.218, "c": 2.802}, "sites": [["Pd", "2a", 0, 0, 0], ["Pt", "4i", 0, 0.1347, 0], ["Pt", "4j", 0, 0.4331, 0.5], ["Au", "4j", 0, 0.2924, 0.5]]}}, "values": {"formation_energy_eV_per_atom": 0.023, "energy_above_hull_meV_per_atom": 67, "cohesive_energy_eV_per_atom": 4.79, "band_gap_eV": 0.0, "states_at_fermi_level_per_eV_per_atom": 1.15, "unenhanced_sommerfeld_coefficient_mJ_per_K2_per_mol_of_atoms": 2.71, "density_g_per_cm3": 18.93, "volume_Å3_per_atom": 16.05, "magnetic_order": "none", "formation_energy_with_spin_orbit_eV_per_atom": 0.015, "band_gap_with_spin_orbit_eV": 0.0, "states_at_fermi_level_with_spin_orbit_per_eV_per_atom": 1.07, "dimensions_of_bonding": 3, "is_polar": false, "nearest_neighbours_Å": {"Pd–Pt": 2.76, "Au–Au": 2.78, "Pt–Pt": 2.78}, "neighbours": {"Pd": "8 Pt at 2.76 Å and 4 Pd (2 at 2.78 and 2 at 2.79 Å) [cuboctahedron]", "Pt1": "8 Pt (6 at 2.78 and 2 at 2.79 Å) and 4 Au at 2.89 Å [cuboctahedron]", "Pt2": "4 Pd at 2.76 Å and 8 Pt (6 at 2.78 and 2 at 2.79 Å) [cuboctahedron]", "Au": "6 Au (2 at 2.78, 2 at 2.79 and 2 at 2.81 Å) and 4 Pt at 2.89 Å"}, "lowest_mixture_of_other_formulas": [{"formula": "Pt", "share_of_atoms": 0.571}, {"formula": "Pd4Au7", "space_group": "P-1", "share_of_atoms": 0.286, "formation_energy_eV_per_atom": -0.107, "structure_is_by_analogy": true}, {"formula": "Pd3Au8", "space_group": "C2/m", "share_of_atoms": 0.143, "formation_energy_eV_per_atom": -0.099, "structure_is_from": "Alexandria"}], "energy_above_that_mixture_meV_per_atom": 67}, "notes_on_the_results": {"notes": ["No lower state came from starting with parallel or opposed spins. The first, coarse run had moments, which died in the relaxation."]}, "run_times": {"relaxation_and_ground_state": ["The learned potential PET-MAD, first guess at the structure, which DFT may not use (7 atoms): 12 s on 4 vCPUs (AMD EPYC).", "r²SCAN single point, 15 runs: from 10 s (7 atoms, 280 k-points, light settings) to 43 s (14 atoms, 140 k-points, spin-polarised, light settings) on 4 vCPUs (AMD EPYC), summing to 4.6 min.", "r²SCAN single point, 5 runs (14 atoms, spin-polarised, light settings): from 18 s to 24 s (both of those: 162 k-points) on 16 vCPUs (AMD EPYC), summing to 96 s.", "r²SCAN relaxation, 3 runs (7 atoms, 5 steps): from 12 s (784 k-points) to 19 s (352 k-points, spin-polarised) on 16 vCPUs (AMD EPYC), summing to 46 s.", "r²SCAN single point with band energies (7 atoms, 396 k-points, bands at 386 k-points): 14 s on 16 vCPUs (AMD EPYC).", "r²SCAN single point with density of states (7 atoms, 180 k-points, 1,440-point k-mesh for the density of states): 26 s on 4 vCPUs (AMD EPYC).", "r²SCAN+SOC single point with density of states (7 atoms, 180 k-points, 1,440-point k-mesh for the density of states): 30 s on 16 vCPUs (AMD EPYC).", "Together these used 71 vCPU-minutes."]}}